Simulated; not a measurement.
{"formula": "SnMoF6", "space_group": "P-1", "property": "magnetic ordering temperature, exchange couplings and magnons", "method": {"name": "r²SCAN+U (U = 2.7 eV on Mo) fit to collinear orders' energies, with a classical Monte Carlo", "program": "The DFT code and UppASD 6.0.2", "known_error": "On oxides and fluorides with a U it was mostly too low, and came within a quarter of the measured ordering temperature for 7 of 9 in our first test but only 1 of 11 in a second, where it gave 0.1 to 2 times the measured one, and it was far too high for a ferromagnetic iodide."}, "notes": ["These values belong to the calculated collinear order, which may well not be the real one, and another order would have others.", "The couplings are from the energies of collinear orders, with the relaxed crystal held. 20 runs were made, in cells of up to 32 atoms. The k-meshes have 18 to 48 points.", "The magnons are from linear spin-wave theory without anisotropy.", "The Curie–Weiss temperature is much rougher than an ordering temperature, and can have the wrong sign where couplings compete.", "A coupling's neighbours are the number of such pairs that an atom of its first site has, on average.", "With the same couplings, quantum spins S would have mean-field and Curie–Weiss temperatures (S + 1)/S times as large as these classical ones.", "With a U the couplings and magnons may still be too strong. Classical spins order too low, which can hide that in the temperature.", "The values leave out spin–orbit coupling.", "The remaining notes are on the crystal's structure and ground state.", "The gap in r²SCAN+U may be too narrow, but a U on Mo or W can also open a gap in a crystal that is really a metal.", "r²SCAN+U can choose the wrong magnetic order, or give one to a crystal that really has none."], "caution": "The crystal's structure or ground state is in some doubt; see the notes after the results.", "values": {"neel_temperature_K": 2.7, "mean_field_temperature_K": 3.4, "curie_weiss_temperature_K": 0.65, "model_keeps_the_order": true, "magnon_bandwidth_meV": 1.2, "fastest_magnon_speed_km_per_s": 0.4, "slowest_magnon_speed_km_per_s": 0.23, "mean_spins_with_what_they_induce_μB": {"Mo": 2.0}, "chief_couplings": [{"pair": "Mo–Mo", "distance_Å": 5.12, "neighbours": 2, "spins": "parallel", "J_meV": 0.06}, {"pair": "Mo–Mo", "distance_Å": 5.48, "neighbours": 2, "spins": "parallel", "J_meV": 0.11}, {"pair": "Mo–Mo", "distance_Å": 5.57, "neighbours": 2, "spins": "parallel", "J_meV": 0.09}, {"pair": "Mo–Mo", "distance_Å": 5.92, "neighbours": 2, "spins": "opposed", "J_meV": 0.02}, {"pair": "Mo–Mo", "distance_Å": 6.09, "neighbours": 2, "spins": "opposed", "J_meV": -0.05}, {"pair": "Mo–Mo", "distance_Å": 6.27, "neighbours": 2, "spins": "opposed", "J_meV": -0.07}, {"pair": "Mo–Mo", "distance_Å": 8.03, "neighbours": 2, "spins": "opposed", "J_meV": -0.08}]}, "structure": {"cell": {"a": 5.117, "b": 5.573, "c": 5.924, "alpha": 91.44, "beta": 66.5, "gamma": 61.54}, "sites": [["Sn", "1a", 0, 0, 0], ["Mo", "1g", 0, 0.5, 0.5], ["F", "2i", 0.1708, 0.5681, 0.719], ["F", "2i", 0.1432, 0.7147, 0.2824], ["F", "2i", 0.4405, 0.1405, 0.2678]], "relaxed_in": "r²SCAN+U (U = 2.7 eV on Mo)", "starting_structure": "a calculated one from the Open Quantum Materials Database"}, "ground_state": {"method": "r²SCAN+U", "program": "dft", "energy_above_hull_meV_per_atom": 137, "magnetic_order": "antiferromagnetic", "kind_of_order_is_decided_in_this_method": false}, "notes_on_the_results": {"notes": ["They are fitted to E = −Σ J e·e over pairs of unit vectors, so a positive J favours parallel spins. There are 7 couplings, out to 8.0 Å, which take in those of longer bonds. The fit misses the energies by 0.01 meV per spin, where those energies span 0.71 meV per spin.", "All of one atom's couplings add up to: Mo +0.89 meV. In such a sum each counts as positive where it favours this order. In the model, parallel spins lie 0.36 meV per spin above this order, with the structure held.", "In the model this order is stable against every small turn, so no spiral, canting or other order lies lower.", "The remaining notes are on the crystal's structure and ground state.", "The magnetic order is undecided, since the lowest states are too close to rank with confidence.", "The gap depends on the order: in r²SCAN+U and on the same k-points, another state, with a net moment of 2.0 μB per formula unit, has a gap that is 0.28 eV narrower."]}, "run_times": {"this_property": ["r²SCAN+U single point, 20 runs (spin-polarised): from 7 s (16 atoms, 40 k-points) to 26 s (32 atoms, 24 k-points) on 16 vCPUs (Intel Xeon), summing to 4.3 min.", "UppASD, classical Heisenberg Monte Carlo temperature scan with the model's ground state and spin waves (2 spins and 14 couplings per cell, supercells of some thousands of spins): 22 s on 16 vCPUs (AMD EPYC).", "Together these used 75 vCPU-minutes."]}}